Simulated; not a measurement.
{"formula": "K2In2B2P4O16(OH)2", "space_group": "P-1", "property": "relaxed structure and formation energy", "method": {"name": "r²SCAN", "program": "dft", "known_error": "On oxides and halides in our tests, it missed measured formation enthalpies by 0.07 eV per atom and volumes by 1% on average. Its competing phases and elements may have used one too. Put on one zero, their energies agreed within 0.13 meV per atom in nine of ten, but about one magnetic run in fifty ended in another state."}, "notes": ["A learned potential took the relaxation's first steps, and DFT finished it. No distortion of lower symmetry was looked for, except any that an order of spins or orbitals brings, so the crystal may be unstable against one.", "The hull is built from a list of measured and predicted phases of these elements, in the same method. Most of those were relaxed by a learned potential and then loosely by DFT, which in a few left the potential's cell as it was.", "A label such as P1 counts that element's sites, in the structure's order.", "Our list of phases has no other structure of this formula, so none was compared.", "The gap in r²SCAN is typically 20 to 30% too narrow, by our tests."], "values": {"formation_energy_eV_per_atom": -2.304, "energy_above_hull_meV_per_atom": 0, "cohesive_energy_eV_per_atom": 5.24, "band_gap_eV": 5.12, "gap_is_direct": false, "least_direct_gap_eV": 5.15, "density_g_per_cm3": 3.42, "volume_Å3_per_atom": 12.03, "magnetic_order": "none", "dimensions_of_bonding": 3, "is_polar": false, "nearest_neighbours_Å": {"H–O": 0.97, "B–O": 1.45, "P–O": 1.51, "In–O": 2.12, "K–O": 2.78}, "neighbours": {"K": "10 O at 2.78 to 3.03 Å", "In": "6 O at 2.12 to 2.19 Å [InO₆ octahedron, angles 81 to 100°]", "H": "1 O at 0.97 Å, facing 1 O at 2.19 Å (O–H···O 130°)", "B": "4 O at 1.45 to 1.48 Å", "P1 and P2": "4 O at 1.51 to 1.57 Å", "O1 and O7": "1 P at 1.51 to 1.54 Å, 1 In at 2.14 Å (P–O–In 130 to 140°) and 1 K at 2.96 to 3.00 Å", "O2, O3 and O8": "1 P at 1.51 to 1.53 Å, 1 In at 2.12 to 2.19 Å (P–O–In 123 to 140°) and 2 K at 2.78 to 3.03 Å", "O4": "1 H at 0.97 Å, 1 B at 1.47 Å and 1 In at 2.18 Å (B–O–In 131°)", "O5 and O9": "1 B at 1.46 to 1.48 Å, 1 P at 1.55 to 1.57 Å (B–O–P 126 to 135°) and 1 K at 2.93 to 2.99 Å", "O6": "1 B at 1.45 Å and 1 P at 1.56 Å (B–O–P 134°)"}, "shortest_distances_of_other_pairs_Å": {"K–In": 3.72}, "lowest_mixture_of_other_formulas": [{"formula": "KInP2O7", "space_group": "P2_1/c", "share_of_atoms": 0.611, "formation_energy_eV_per_atom": -2.387, "structure_is_from": "the Materials Project"}, {"formula": "KB5O7(OH)2·H2O", "space_group": "P2_1/c", "share_of_atoms": 0.222, "formation_energy_eV_per_atom": -2.145, "structure_is_from": "the Materials Project"}, {"formula": "InPO4·H2O", "space_group": "P-1", "share_of_atoms": 0.1, "formation_energy_eV_per_atom": -1.863, "structure_is_from": "the Materials Project"}, {"formula": "BPO4", "space_group": "I-4", "share_of_atoms": 0.067, "formation_energy_eV_per_atom": -2.48, "structure_is_from": "the Materials Project"}], "energy_above_that_mixture_meV_per_atom": -17}, "structure": {"cell": {"a": 5.273, "b": 8.216, "c": 8.475, "alpha": 88.57, "beta": 79.77, "gamma": 87.03}, "sites": [["K", "2i", 0.2207, 0.3252, 0.1127], ["In", "2i", 0.2245, 0.8071, 0.2001], ["H", "2i", 0.0686, 0.8648, 0.5227], ["B", "2i", 0.3927, 0.7347, 0.5572], ["P", "2i", 0.282, 0.9332, 0.8118], ["P", "2i", 0.3058, 0.4254, 0.6981], ["O", "2i", 0.0229, 0.9785, 0.7578], ["O", "2i", 0.0583, 0.3699, 0.7996], ["O", "2i", 0.2392, 0.8058, 0.9481], ["O", "2i", 0.2205, 0.8157, 0.4569], ["O", "2i", 0.2449, 0.6045, 0.6496], ["O", "2i", 0.3689, 0.3239, 0.5423], ["O", "2i", 0.4129, 0.0811, 0.8557], ["O", "2i", 0.4694, 0.5853, 0.2108], ["O", "2i", 0.4669, 0.849, 0.6682]], "relaxed_in": "r²SCAN", "before_relaxation": {"source": "a calculated one from the Materials Project", "space_group": "P-1", "cell": {"a": 5.275, "b": 8.279, "c": 8.388, "alpha": 89, "beta": 79.79, "gamma": 87.24}, "sites": [["K", "2i", 0.2213, 0.3239, 0.1155], ["In", "2i", 0.2215, 0.8062, 0.2035], ["H", "2i", 0.0973, 0.8826, 0.5295], ["B", "2i", 0.3978, 0.7328, 0.5604], ["P", "2i", 0.2829, 0.9374, 0.8108], ["P", "2i", 0.3051, 0.4264, 0.6993], ["O", "2i", 0.0347, 0.9844, 0.7444], ["O", "2i", 0.0574, 0.3714, 0.8002], ["O", "2i", 0.2205, 0.8166, 0.9504], ["O", "2i", 0.2259, 0.8144, 0.4607], ["O", "2i", 0.2484, 0.6049, 0.655], ["O", "2i", 0.3663, 0.3291, 0.5398], ["O", "2i", 0.4153, 0.0829, 0.8568], ["O", "2i", 0.4703, 0.5873, 0.209], ["O", "2i", 0.4729, 0.8474, 0.6725]]}}, "notes_on_the_results": {"notes": ["Through its 6 O, In shares corners with 1 B and 5 P. Through its 4 O, B shares corners with 1 In and 3 P. Through its 4 O, P1 shares corners with 3 In and 1 B. Through its 4 O, P2 shares corners with 2 In and 2 B. That count leaves out K.", "The formation energy is relative to bcc K, tetragonal In, H₂ molecules, α-rhombohedral B, black P (measured enthalpies usually start from red P or else from white P, which lies higher) and O₂ molecules.", "No moments survive from a start with parallel spins.", "The band gap is indirect, from the zone-boundary point k = (0, 0.5, 0) to Γ. The least direct gap lies at Γ. Here k is in the reciprocal axes of the conventional cell."]}, "run_times": {"relaxation_and_ground_state": ["The learned potential PET-MAD, first guess at the structure, which DFT may not use (30 atoms): 24 s on 4 vCPUs (AMD EPYC).", "r²SCAN single point, 2 runs (30 atoms): 12 s (32 k-points, spin-polarised) and 13 s (112 k-points) on 16 vCPUs (AMD EPYC).", "r²SCAN relaxation (30 atoms, 32 k-points, 8 steps): 18 s on 16 vCPUs (AMD EPYC).", "r²SCAN single point with band energies, 2 runs (30 atoms, 32 k-points): 12 s (bands at 29 k-points) and 20 s (bands at 110 k-points) on 16 vCPUs (AMD EPYC).", "Together these used 22 vCPU-minutes."]}}